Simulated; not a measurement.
{"formula": "YAg5Se4", "space_group": "Immm", "property": "relaxed structure and formation energy", "method": {"name": "r²SCAN", "program": "dft", "known_error": "On compounds other than oxides and halides in our tests, it missed measured formation enthalpies by 0.06 eV per atom and volumes by 1.6% on average. Its competing phases and elements may have used one too. Put on one zero, their energies agreed within 0.13 meV per atom in nine of ten, but about one magnetic run in fifty ended in another state."}, "notes": ["A learned potential took the relaxation's first steps, and DFT finished it. No distortion of lower symmetry was looked for, except any that an order of spins or orbitals brings, so the crystal may be unstable against one.", "The hull is built from a list of measured and predicted phases of these elements, in the same method. Most of those were relaxed by a learned potential and then loosely by DFT, which in a few left the potential's cell as it was.", "In our tests the cohesive energies of 22 transition metals missed by 0.4 eV per atom on average, and a compound carries its elements' errors in proportion.", "A label such as Ag1 counts that element's sites, in the structure's order.", "The formation energy is relative to fcc Ag, hcp Y (ferromagnetic in r²SCAN, unlike the real metal; the moments lower that metal by about 40 meV per Y atom) and trigonal Se.", "Our list of phases has no other structure of this formula, so none was compared.", "r²SCAN puts Cu's and Ag's filled d levels too high, so such a compound's gap is typically 0.6 to 1.1 eV too narrow, and can close."], "caution": "Some of these results are doubtful; see the notes after them.", "structure": {"cell": {"a": 4.197, "b": 7.76, "c": 14.552}, "sites": [["Ag", "2a", 0, 0, 0], ["Ag", "8l", 0, 0.2373, 0.3173], ["Y", "2d", 0.5, 0, 0.5], ["Se", "4h", 0, 0.2609, 0.5], ["Se", "4j", 0.5, 0, 0.3004]], "relaxed_in": "r²SCAN", "before_relaxation": {"source": "a calculated one from the Alexandria database", "space_group": "Immm", "cell": {"a": 4.258, "b": 7.772, "c": 14.648}, "sites": [["Ag", "2a", 0, 0, 0], ["Ag", "8l", 0, 0.2311, 0.3178], ["Y", "2d", 0.5, 0, 0.5], ["Se", "4h", 0, 0.2617, 0.5], ["Se", "4j", 0.5, 0, 0.2993]]}}, "values": {"formation_energy_eV_per_atom": -0.587, "energy_above_hull_meV_per_atom": 66, "cohesive_energy_eV_per_atom": 3.45, "band_gap_eV": 0.1, "gap_is_direct": true, "least_direct_gap_eV": 0.1, "density_g_per_cm3": 6.62, "volume_Å3_per_atom": 23.7, "magnetic_order": "none", "dimensions_of_bonding": 3, "is_polar": false, "nearest_neighbours_Å": {"Ag–Se": 2.66, "Y–Se": 2.91}, "neighbours": {"Ag1": "4 Se at 2.80 Å [AgSe₄ square, angles 83 to 97°]", "Ag2": "4 Se (2 at 2.66 and 2 at 2.80 Å) and 2 Ag at 2.88 Å [AgSe₄ tetrahedron, angles 97 to 126°]", "Y": "6 Se (2 at 2.91 and 4 at 2.92 Å) [YSe₆ octahedron]", "Se1": "4 Ag (2 at 2.66 and 2 at 2.80 Å) and 2 Y at 2.92 Å", "Se2": "6 Ag (2 at 2.66 and 4 at 2.80 Å) and 1 Y at 2.91 Å"}, "shortest_distances_of_other_pairs_Å": {"Ag–Y": 3.86}, "lowest_mixture_of_other_formulas": [{"formula": "Ag2Se", "space_group": "P2_12_12_1", "share_of_atoms": 0.6, "formation_energy_eV_per_atom": -0.132, "structure_is_from": "the Materials Project"}, {"formula": "YAgSe2", "space_group": "P-42_1m", "share_of_atoms": 0.4, "formation_energy_eV_per_atom": -1.434, "structure_is_by_analogy": true}], "energy_above_that_mixture_meV_per_atom": 66}, "notes_on_the_results": {"notes": ["With a gap as narrow as this crystal's, r²SCAN can put the wrong valley lowest, as it does in Ge.", "Through its 4 Se, Ag1 shares edges with 2 Ag and 2 Y, and corners with 8 Ag (Ag–Se–Ag 93°) and 4 Y. Through its 4 Se, Ag2 shares edges with 3 Ag and 2 Y, and corners with 12 Ag (Ag–Se–Ag 93 to 172°) and 1 Y. Through its 6 Se, Y shares edges with 10 Ag and 2 Y, and corners with 8 Ag.", "No moments survive from a start with parallel spins.", "The band gap is direct, at Γ."]}, "run_times": {"relaxation_and_ground_state": ["The learned potential PET-MAD, first guess at the structure, which DFT may not use (10 atoms): 14 s on 4 vCPUs (AMD EPYC).", "r²SCAN single point, 4 runs (10 atoms): from 10 s (48 k-points, light settings) to 19 s (48 k-points, spin-polarised) on 4 vCPUs (AMD EPYC), summing to 62 s.", "r²SCAN relaxation (10 atoms, 80 k-points, 6 steps): 30 s on 4 vCPUs (AMD EPYC).", "r²SCAN single point with band energies (10 atoms, 120 k-points, bands at 116 k-points): 18 s on 16 vCPUs (AMD EPYC).", "r²SCAN single point with band energies, 2 runs (10 atoms, 120 k-points, bands at 4 k-points): 12 to 15 s each on 4 vCPUs (AMD EPYC).", "Together these used 14 vCPU-minutes."]}}